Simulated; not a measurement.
{"formula": "K2MnPo2", "space_group": "Ibam", "property": "electric field gradients and quadrupole couplings", "method": {"name": "r²SCAN+rVV10", "program": "dft", "known_error": "In our tests on 74 crystals, none a known magnet or with a U, 83 quadrupole couplings lay typically 10% from the measured ones, but small ones can be far off, and in four salts with nearly degenerate d orbitals Fe's Mössbauer splittings were mostly 1.6 to 3 times too large."}, "notes": ["The gradients are for atoms at rest. Vzz is the tensor's principal value of largest size. A coupling is the size of eQVzz/h, for the isotope's tabulated quadrupole moment Q (Stone, IAEA, INDC(NDS)-0833, 2021).", "Spin–orbit coupling is left out, which can move the gradients at and beside Po. In our tests it moved some heavy elements' by next to nothing, and Bi's in Bi₂Se₃ by over half.", "We haven't compared a gradient at Po with measurement, so the known error doesn't cover it.", "The gradients are those of the magnetic state, whose order, uneven filling of the orbitals or slight distortion can give a site a gradient or an asymmetry that the structure's symmetry forbids. Where it makes a site's atoms differ, the largest is given. An NQR line leaves out the hyperfine field of that order, which would split it.", "The remaining notes are on the crystal's structure and ground state.", "Nearly all the compounds of Po from which the hull is built are copies of like elements' compounds, so a missing competing phase is likelier than usual.", "Without spin–orbit coupling, the gap in r²SCAN+rVV10 of a compound of Pb, Bi or Po can be far wider than the real one, as it is in PbTe and Bi₂Te₃.", "With spin–orbit coupling a gap in r²SCAN+rVV10 is usually too narrow, so it needn't be nearer the real one than the gap without.", "r²SCAN+rVV10 can choose the wrong magnetic order, or give one to a crystal that really has none."], "caution": "Some of these results are doubtful; see the notes after them.", "structure": {"cell": {"a": 7.542, "b": 14.42, "c": 6.973}, "sites": [["K", "8j", 0.1792, 0.3591, 0], ["Mn", "4a", 0, 0, 0.25], ["Po", "8j", 0.2028, 0.1114, 0]], "relaxed_in": "r²SCAN+rVV10", "starting_structure": "a guess, made by putting other elements into another crystal's structure, with its cell estimated from like compounds, by learned potentials and a fit to DFT's volumes"}, "values": {"sites": {"K": {"Vzz_1e21_V_per_m2": -0.52, "asymmetry": 0.08, "isotope": "39K", "quadrupole_coupling_size_MHz": 0.753, "highest_NQR_line_MHz": 0.377}, "Mn": {"Vzz_1e21_V_per_m2": -0.6, "asymmetry": 0.84, "Vzz_axis": "along c", "isotope": "55Mn", "quadrupole_coupling_size_MHz": 4.77, "highest_NQR_line_MHz": 1.3}, "Po": {"Vzz_1e21_V_per_m2": -24.0, "asymmetry": 0.47}}}, "ground_state": {"method": "r²SCAN+rVV10", "program": "dft", "energy_above_hull_meV_per_atom": 0, "magnetic_order": "antiferromagnetic"}, "notes_on_the_results": {"notes": ["By Löwdin's projections, Mn's d orbitals hold 5.43 electrons, and dxy + dx²−y² − (dxz + dyz)/2 − dz² is −0.01, with z along the axis of Vzz. These counts move charge from anions to cations, so they compare only between sites with like neighbours, and to about 0.03 electron. A positive imbalance makes Vzz more positive, but uneven p orbitals, which aren't counted, often outweigh it.", "Where the asymmetry is near 1, Vzz's sign and axis say little."]}, "run_times": {"this_property": ["r²SCAN+rVV10 single point with electric field gradients (10 atoms, 120 k-points, spin-polarised): 41 s on 16 vCPUs (Intel Xeon).", "r²SCAN+rVV10 single point (10 atoms, 120 k-points, spin-polarised): 47 s on 16 vCPUs (Intel Xeon).", "Together these used 23 vCPU-minutes."]}}